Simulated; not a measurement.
{"formula": "Ba2Cu2USe6", "space_group": "C2/m", "property": "magnetic ground state among collinear orders", "method": {"name": "r²SCAN+rVV10", "program": "dft", "known_error": "On compounds of Ce, Yb and the actinides in our tests, it told rightly whether a magnet has a net moment or is an antiferromagnet in 29 of 41, and gave moments to 30 of 43 that have no magnetic order. Its competing phases and elements may have used any of our builds. Put on one zero, their energies agreed within 0.13 meV per atom in nine of ten, but about one magnetic run in fifty ended in another state."}, "notes": ["The values leave out spin–orbit coupling.", "The ground state's two gaps alone don't show whether spin–orbit coupling has inverted the bands.", "r²SCAN+rVV10 puts Cu's and Ag's filled d levels too high, so such a compound's gap is typically 0.6 to 1.1 eV too narrow, and can close.", "With spin–orbit coupling a gap in r²SCAN+rVV10 is usually too narrow, unless the bands are inverted, so it needn't be nearer the real one than the gap without."], "values": {"magnetic_order": "none", "kind_of_order_is_decided_in_this_method": true, "net_moment_μB_per_formula_unit": 0.0}, "structure": {"cell": {"a": 13.01, "b": 7.347, "c": 7.618, "beta": 123.01}, "sites": [["Ba", "4i", 0.2357, 0, 0.7152], ["Cu", "4i", 0.4454, 0, 0.2959], ["U", "2a", 0, 0, 0], ["Se", "4i", 0.2372, 0, 0.1428], ["Se", "8j", 0.0535, 0.2473, 0.2999]], "relaxed_in": "r²SCAN+rVV10", "starting_structure": "a calculated one from the Alexandria database"}, "ground_state": {"method": "r²SCAN+rVV10", "program": "dft", "energy_above_hull_meV_per_atom": 125}, "notes_on_the_results": {"notes": ["No lower state came from starting with parallel or opposed spins."]}}